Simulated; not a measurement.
{"title": "A matched pair for the selective deposition of Mo: Mo(PhEt)₂, with no inhibitor, on Ru(0001) and on SiO₂", "precursor": "Mo(PhEt)₂ [bis(ethylbenzene)molybdenum]", "co-reactant": "H₂ [hydrogen]", "series": ["Selective deposition: Mo(PhEt)₂ [bis(ethylbenzene)molybdenum], with no inhibitor, on two surfaces. The first is each member in turn, and the second is amorphous SiO₂ with 4.1 OH per nm²", "Selective deposition: each precursor, with no inhibitor, on two surfaces. The first is bare Ru(0001), and the second is amorphous SiO₂ with 4.1 OH per nm²"], "method": "Plane-wave PAW DFT, on periodic slabs. Learned potentials quenched any glass and proposed the poses and paths, and r²SCAN+rVV10 refined the lowest, so it gives the structures, bond lengths and charges. The other functionals' energies are single points on those structures, with hybrids only where the slab has a gap. A lower pose or path may exist, and only a few sorts of first reaction were searched.", "known_errors": "Such calculations failed our test of whether they predict a measured selectivity. A kinetic rule, which we fixed beforehand, turned their energies into a call of growth on one surface, on the other, or with no selectivity. It was right for 22 of 50 published cases (44%), where always saying “no selectivity” is right for 25. Of the 25 selective cases it got 6 and had 3 backwards, and it called 9 of the other 25 selective. Where all the functionals agreed it was right for 19 of 38. On 24 further cases it got 11, as does that same guess. This tests the slabs, the energies and that rule together, and says nothing of any one energy's accuracy. The simpler comparisons of rates that are given here weren't tested themselves, and neither they nor the methods' agreement should be read as a forecast of whether or where a film grows. Each surface is one small, ideal patch, which is taken to stay as it is. A rate is that of the most reactive site that was found, however scarce, so a face with few such sites can seem as reactive as one with many. Steps, grain boundaries, dirt, later reactions, the precursor's decomposition in the gas and the growth of nuclei are left out, so a ratio of first steps' rates isn't a film's selectivity. This method's transition states missed our check against measurements: r²SCAN+rVV10 put 18 of 19, mostly of small molecules on silicon and metals, lower against the gas than experiments do, and was off by 0.38 eV on average (76% of their mean size, or 3.7 decades in a rate at 250 °C), and rev-vdW-DF2 by 0.30 eV (59%). A second check judged r²SCAN+rVV10's mean errors by pass marks that we fixed beforehand. Its measurements are mostly of small molecules, and its desorptions mostly of weakly bound ones, near 200 K. The 55 free-energy barriers to desorption from metals were 22% off, mostly too high, which passes, but is no better than guessing one value for all (rev-vdW-DF2 was 30% off, mostly too low, and misses). Without Au and Ag r²SCAN+rVV10's error is 32%, which would miss. The 31 on bare oxides and graphite were 18% off, which passes (rev-vdW-DF2 was 29% off, and misses). The 20 prefactors of desorption were 1.5 decades off, mostly too high, which only just passes, but is no better than guessing one value for all. The 16 free-energy barriers to a first reaction on metals were 26% off, mostly too low, which misses (rev-vdW-DF2 was 26% off, mostly too low, and misses). The 14 free-energy barriers to a layer's decomposition on metals were 51% off, mostly too high, which misses, and is no better than guessing one value for all (rev-vdW-DF2 was 50% off, and misses). The worst was four times too high, in a perfect layer that left its fragments no free site, and 3 more layers gave no value. The 10 chances that a precursor reacts at a collision were 4.2 decades off, too high in 8, which misses, and is no better than guessing one value for all (rev-vdW-DF2 was 4.0 decades off, too high in 8, and misses). About half of those references are our estimates from the dose that saturates a face, whereas the calculation is for its best site. The 12 chances that H₂ or CH₄ reacts at a collision with a metal were 1.6 decades off, too high in 12, which passes (rev-vdW-DF2 was 1.0 decades off, too high in 10, and passes). The 43 full layers' densities were 27% off, which misses. On metals the outcome was right for 42 of 43 molecules that react on heating, and 18 of 27 that leave whole, which misses. Another 5 of its slowest cases hadn't ended. No rate was checked for a precursor of Mo, Ru or Hf, on a native oxide, or for any precursor on a layer. The SiO₂ slab isn't in its lowest form. The values here count from the slab as it was prepared, unless they say otherwise.", "definitions": "Energies are electronic ones, in eV, with no zero-point term. A binding energy, a top and a reaction energy count from the surface and the molecule apart, and are negative where they lie lower. A reaction's top is its highest saddle, or what stands in for one, and its products may lie higher still. Its barrier is that top above the whole molecule's bound state, as it's given. No barrier was searched between that state and the gas or a path's start, so the desorption barrier is taken as the binding's size. A reaction's values are those of the site where its path was followed, and its product may lie lower at another. A table of the fastest reaction's rates takes each method's own fastest at each temperature. A star marks what is bound to the surface, and ·H a molecule or ligand that has taken up a hydrogen.", "rates": {"about": "Rates are by transition-state theory, from each named method's energies on r²SCAN+rVV10's structures, with a value for each temperature. The spread is the range of the methods' logarithms. rev-vdW-DF2 and optB88-vdW are close kin, so their agreement shows little. Gases are ideal, with their translation, rigid rotation, symmetry number and spin. Calculated vibrations are r²SCAN+rVV10's harmonic ones, of the whole molecule and of the surface's light atoms that it engages. A small imaginary one counts as real, and any under 50 cm⁻¹ is raised to that. Estimated vibrations come from a rule of ours, which turns a gas's rigid motions into soft vibrations and is fitted to calculated ones, so their prefactors are only typical ones. On 919 calculated states, most of them outside that fit, it misses the free energy's thermal part by 12% on average (about 13-fold in a rate at 280 °C), and by far more with bulky ligands, so it's shifted to match a like calculated state where there is one. Where H₂ meets a precursor's fragment, the estimate for a top or an added product is instead the median of the like calculated ones, which misses those by 7% on average. Every site is taken to cover 0.2 nm², to match the calculated one, to ignore its neighbours and to trap each molecule that strikes it while it's empty. Desorption follows from that by detailed balance. “At once” marks a constant over kT/h, about 10¹³ s⁻¹, where this theory fails and no spread is given. A reaction's rate is how fast an unreacted site is converted for good, if that were its only reaction. A product can fall back until its by-product leaves, or until a further step uses it up, which is assumed to take a second. Only the time that a site spends unreacted is counted, so a rate can exceed that step's. An H atom that splits off an arriving molecule on a metal is assumed not to return. The rate includes the wait for a molecule, so it can't exceed the collisions, and methods that all reach that limit may still differ on the barrier. Tunnelling, other conformers and a weakly bound molecule's free gliding are left out, so the spread isn't the whole error. These are single steps on an ideal face, and not rates of growth.", "celsius": [150, 250, 350], "pressures_Pa": {"precursor": 10, "co-reactant": 100}}, "surfaces": {"Ru(0001)": {"is": "bare Ru(0001)", "work_function_eV": {"r²SCAN+rVV10": 5.15}}, "SiO₂": {"is": "amorphous SiO₂ with 4.1 OH per nm²", "note": "This is one patch of 1.5 nm² of one glass, whose sites differ from each other and from other patches'. It has strained small rings, and hollows about 5 Å deep.", "slab's_band_edges_from_the_vacuum_eV": {"r²SCAN+rVV10": {"highest_filled": -8.15, "lowest_empty": -1.93}, "HSE06-D3(BJ)": {"highest_filled": -9.09, "lowest_empty": -1.75}}}}, "precursor_on_the_clean_surfaces": {"SiO₂": {"whole_molecule": {"held_by": "no bond or hydrogen bond, going by distances", "shortest_distances_Å": {"its Mo to the face's H": 2.83}, "bader_charge_of_the_bound_molecule_e": 0.12, "binding_energy_eV": {"r²SCAN+rVV10": -1.25, "rev-vdW-DF2": -1.07, "optB88-vdW": -1.46, "HSE06-D3(BJ)": -1.32, "ωB97M-V": -1.36, "spread": "0.39 eV (31%)"}, "vibrations": "calculated", "desorption": {"log10_prefactor_per_second_at_250_C": 18.4, "log10_rate_constant_per_second": {"r²SCAN+rVV10": [5.3, 7.8, 9.5], "rev-vdW-DF2": [7.4, 9.5, 10.9], "optB88-vdW": [2.8, 5.8, 7.8], "HSE06-D3(BJ)": [4.4, 7.1, 8.9], "ωB97M-V": [4.0, 6.8, 8.6], "spread": [4.6, 3.7, 3.1]}}}, "fastest_reaction_by_r²SCAN+rVV10_at_250_C": {"equation": "O–H* + Mo(PhEt)₂ → O–Mo(PhEt)(PhEt·H)*", "doubts": ["Its top is the highest structure on the lowest way through all that DFT's search calculated, and may be no true saddle.", "Some of these results are doubtful; see the notes after them."], "sort": "addition of the face's O–H to its PhEt ligand and its Mo", "lengths_at_its_top_Å": {"O–H, parting": 2.18, "H–C, forming": 1.13, "Mo–O, forming": 3.33}, "bader_charge_of_the_gas's_atoms_at_its_end_e": 0.81, "vibrations": "calculated", "log10_prefactor_per_second_at_250_C": 12.7, "notes_on_the_results": {"doubts": ["An approximate top stands in for its transition state, so its rate is rough. By r²SCAN+rVV10 at 250 °C its product mostly falls back, so its rate rests on the assumed further step, and would be higher if that is quicker.", "Its reaction energy is that of a lower form of the product, to which no way was calculated."]}}, "other_reactions": [{"equation": "Mo(PhEt)₂ → Mo(PhEt)* + PhEt", "doubts": ["Some of these results are doubtful; see the notes after them."], "r²SCAN+rVV10": {"reaction_energy_with_the_by_product_in_the_gas_eV": 1.58}, "notes_on_the_results": {"doubts": ["Its top is a constrained structure, and no saddle."]}}]}}, "co_reactant_on_the_clean_surface": {"Ru(0001)": {"cell": "1.01 nm², 64 atoms before the gas, 3×3 k-points and 510 eV", "doubts": ["Some of these results are doubtful; see the notes after them."], "whole_molecule": {"held_by": "2 bonds between its H and the face's Ru", "shortest_distances_Å": {"its H to the face's Ru": 1.7}, "its_most_stretched_bond": "H–H, by 28%", "bader_charge_of_the_bound_molecule_e": -0.07, "binding_energy_eV": {"r²SCAN+rVV10": -0.68, "rev-vdW-DF2": -0.51, "optB88-vdW": -0.43, "spread": "0.25 eV (37%)"}, "vibrations": "calculated", "desorption": {"log10_prefactor_per_second_at_250_C": 14.7, "log10_rate_constant_per_second": {"r²SCAN+rVV10": [7.1, 8.5, 9.5], "rev-vdW-DF2": [9.1, 10.2, 10.9], "optB88-vdW": [10.1, 11.0, 11.6], "spread": [3.0, 2.5, 2.1]}}}, "fastest_reaction_by_r²SCAN+rVV10_at_250_C": {"equation": "H₂ → H* + H*", "doubts": ["Some of these results are doubtful; see the notes after them."], "sort": "scission of its H–H bond", "lengths_at_its_top_Å": {"H–H, parting": 1.17}, "bader_charge_of_the_gas's_atoms_at_its_end_e": -0.56, "barrier_eV": {"r²SCAN+rVV10": 0.02, "rev-vdW-DF2": 0.03, "optB88-vdW": 0.04, "spread": "0.02 eV"}, "top_eV": {"r²SCAN+rVV10": -0.66, "rev-vdW-DF2": -0.48, "optB88-vdW": -0.38, "spread": "0.28 eV (42%)"}, "reaction_energy_eV": {"r²SCAN+rVV10": -1.38, "rev-vdW-DF2": -1.17, "optB88-vdW": -1.04, "spread": "0.34 eV (25%)"}, "vibrations": "calculated", "notes_on_the_results": {"doubts": ["By r²SCAN+rVV10 at 250 °C its H could return within a second, so its rate holds only if that H is carried off."]}}, "log10_rate_of_the_fastest_reaction_per_site_per_second": {"r²SCAN+rVV10": [6.3, 6.2, 6.2], "rev-vdW-DF2": [6.3, 6.2, 6.2], "optB88-vdW": [6.3, 6.2, 6.2], "spread": [0.0, 0.0, 0.0]}, "notes_on_the_results": {"doubts": ["The bound molecule has a bond far longer than in the gas (H–H, by 28%), so it's only loosely called whole."]}}}, "comparison": {"about": "These are calculated steps on ideal slabs, and no forecast of whether or where a film grows, even where the methods agree. A rule that we built on such steps called 22 of 50 published cases of selective deposition rightly (44%), where always saying “no selectivity” gets 25. What follows comes from the same states as the rates above. The precursor's uptake is how often an empty site gains it for at least a second. Where the bound molecule stays that long, every collision is assumed to count, less any that a calculated saddle before that state turns back. Otherwise it's the collisions times the chance of its likeliest reaction that leaves its central atom there. It has a range where a product can fall back or carry that atom off, or where the whole molecule, if it ignored its neighbours, would fill most sites but leaves within a second, as the further step that uses that state up takes a second or no time. Where r²SCAN+rVV10 has a by-product leave within that second, its calculated exit is the further step, and gives no range.", "log10_of_the_precursor's_uptake_on_Ru(0001)_over_that_on_SiO₂": {"r²SCAN+rVV10": ["5.9 to 7.4", "5.9 to 9.7", "5.9 to 11.3"], "rev-vdW-DF2": ["6.5 to 8.9", "6.4 to 10.9", "6.3 to 12.3"], "optB88-vdW": ["0.0 to 3.2", "2.0 to 6.3", "2.6 to 8.4"], "spread": [6.5, 4.6, 3.9]}, "at_250_C": "By r²SCAN+rVV10, on Ru(0001) the precursor binds by 3.4 eV and stays, and is assumed to be taken up at every collision, which is an upper limit, as any barrier on its way in is left out. On Ru(0001) its bound state already has a bond far longer than in the gas, and so is partly reacted. On SiO₂ the precursor is taken up by reacting (O–H* + Mo(PhEt)₂ → O–Mo(PhEt)(PhEt·H)*), at very roughly 10^-6 s⁻¹, or at very roughly 10^-2 s⁻¹ if that product, which can fall back, is used up at once. On SiO₂ the top is approximate, so the rate is rough. On SiO₂ that reaction may have an easier way than the one that is given, so the rate may be too low. Its calculated uptake is at least tenfold faster on Ru(0001) by all 3 methods."}}